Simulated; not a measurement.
{"formula": "RbGa(SeO4)2", "space_group": "P-3", "property": "Bader charges", "method": {"name": "r²SCAN, with Bader's analysis of the density", "program": "our DFT code", "known_error": "In our tests on over 100 crystals, our DFT code's and VASP's mean charges of an element differed by 0.01 e in the median, and by about 0.3 e at most, in perchlorates, where our DFT code's match a calculation with all the electrons."}, "notes": ["A Bader charge is not an oxidation state: in a salt it's usually smaller, and in an alloy it also counts how the atoms share the space.", "Our own script averages the atoms' charges, and gives any maximum of the density on a bond between two like atoms of a non-metal or metalloid to those atoms.", "The remaining notes are on the crystal's structure and ground state.", "The gap in r²SCAN is typically 20 to 30% too narrow, by our tests."], "structure": {"cell": {"a": 4.948, "c": 8.611}, "sites": [["Rb", "1a", 0, 0, 0], ["Ga", "1b", 0, 0, 0.5], ["Se", "2d", "1/3", "2/3", 0.3021], ["O", "2d", "1/3", "2/3", 0.1144], ["O", "6g", 0.0345, 0.3336, 0.3634]], "relaxed_in": "r²SCAN", "starting_structure": "a calculated one from the Alexandria database"}, "values": {"mean_charges_e": {"Rb": 0.91, "Ga": 2.12, "Se": 3.01, "O": -1.13}, "mean_basin_volumes_Å3": {"Rb": 27.2, "Ga": 6.8, "Se": 8.3, "O": 15.8}}, "ground_state": {"method": "r²SCAN", "program": "our DFT code", "energy_above_hull_meV_per_atom": 0, "magnetic_order": "none"}, "notes_on_the_results": {"notes": ["The basins leave out 3% of the cell, where the density is under 0.001 electrons per bohr³."]}, "run_times": {"this_property": ["Our DFT code, r²SCAN single point with Bader charges (12 atoms, 243 k-points): 17 s on 4 vCPUs (Intel Xeon)."]}}